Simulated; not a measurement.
{"film": "amorphous In–Ga–Zn oxide (In:Ga:Zn = 5:1:3)", "defect": "one added H", "method": "Plane-wave PAW DFT in VASP 6.6.1, with the potentials In_d, Ga_d_GW, Zn, O and H, at 450 eV, in a periodic amorphous cell of about 72 metal atoms, made self-consistent at the one k-point (¼, ¼, ¼). Each run begins with a rough one in PBEsol, which in a charged cell gives a BRMIX warning, as it starts from neutral atoms. Every run is a single point at a structure that r²SCAN relaxed in our DFT code, in a cell that a learned potential had quenched. A defect's structure is a minimum from a search about one site. It needn't be the lowest there, nor its charge the stable one. The cell has one defect for about 100 O, and a uniform background cancels any charge. Its O are matched to the perfect film's by the least movement, which also names any vacant site, and a distance from the defect is from the nearest of that site and its H. r²SCAN and LAK are meta-GGAs, and HSE06 is a screened hybrid. A shift is a core electron's binding energy, as XPS sees it, less its element's mean in the perfect cell. An initial-state shift has no hole, and is that of the depth of r²SCAN's 1s level, for the metals too. A shift with the hole comes from the cost in total energy of taking an electron from one atom's O 1s, In 3d, Ga 2p or Zn 2p shell and out of the cell, while the valence electrons relax, without spin, and the atoms and the other core electrons are held. That cost less the 1s level's depth is set against its mean over eight O, or two atoms of that metal, drawn at random from the perfect cell, and the difference is added to the initial-state shift. A defect's cell is aligned with the perfect one on the levels of the half of the atoms that lie furthest from the defect. The atoms described are any hydroxyl's O, the nearest metal to any H on metal and, where electrons are trapped, the nearby metal or pair of metals whose spheres gain most s electrons in r²SCAN. Beside an H, those must also match the metals that hold the electrons in our DFT code. If that leaves no O or no metal, the most changed one is added, which is that within 4 Å whose 1s level the defect moves most, up or down. In, Ga and Zn count as bonded to O within 2.65, 2.35 and 2.5 Å, and to H within 2.45, 2.2 and 2.25, and H to O within 1.3.", "film's_making": "The film is modelled by 6 cubic, periodic and stoichiometric cells of 168 atoms, with no surface and no hydrogen of their own. A learned potential cooled each from a melt, at 10 K/ps from 1,900 to 700 K, at no pressure. 2 more of this film's cells were dropped for beginning to crystallise. r²SCAN relaxed the cells to zero pressure, though a cube keeps a shear stress of about 1 GPa, and aged them: it put a vacancy (neutral, and +2) or a proton at each O, or a hydride beside each metal atom, relaxed, undid that and relaxed again, and kept any form that was over 0.04 eV lower with no O–O or metal–metal bond. A wider search can still find lower ones. A sputtered or ALD film isn't made so, and its structure may differ.", "known_errors": "An initial-state shift can have the wrong sign beside a defect: in our first 450 or so defects, r²SCAN's hole added 0.4 to 1.0 eV at a hydroxyl, and took 0.3 to 1.0 eV from a metal with trapped electrons, 0.2 ± 0.1 from a hydride's metal and 0.1 ± 0.2 from an O beside a vacancy. Beside a charged defect that was alone, with no free carriers, the shifts would be roughly 0.2 eV higher for each positive charge and lower for each negative one, which can be 100% of them, and that isn't added. The few drawn atoms leave the zero of the shifts with a hole unsure by about 0.04 eV, or 8% of a shift of 0.5 eV. In five defects' cells, a cutoff of 600 eV or four k-points moved r²SCAN's shifts by at most 0.01 eV, or 2% of their mean size. Between gases, such shifts were within about 5% of those of PySCF with all electrons, though each metal had only two or three gases. No larger cell was tried, and no second code has repeated a film.", "lab_check": "Against hydroxyls' measured O 1s shifts in eight crystalline hydroxides and oxyhydroxides, r²SCAN's were 14% (0.16 eV) off on average, mostly too small, which passes our bar of 25%. LAK's and HSE06's were 12% off. In amorphous InGaZnO₄, ZnGa₂O₄ and ZnAl₂O₄, seven separations of O 1s from a metal's line, less the same in that metal's own oxide, were 92% (0.23 eV) off in r²SCAN, which misses that bar, though the sources themselves scatter by 0.1 to 0.3 eV. The shifts of metal–metal bonds in GaSe and InSe had the right sign and were 33% too small, but are too few for a test. No shift at a vacancy or a hydride was checked.", "series": "XPS shifts: added H atoms in amorphous In–Ga–Zn oxide (In:Ga:Zn = 5:1:3)", "cell": {"name": "cell 4, site 110", "atoms_with_no_defect": "In40 Ga8 Zn24 O96", "side_Å": 13.02, "film's_density_g/cm³": 6.31}, "charge": "+1", "hydrogen_is": "a hydroxyl", "atoms_within_4_Å_of_the_defect_or_described_below,_by_their_numbers_in_this_cell,_xyz_in_Å": "H 168: 0.00 0.00 0.00; O 88: 0.07 -0.99 0.14; O 108: -0.54 1.55 -0.07; Zn 48: -2.16 0.86 0.66; In 3: -0.94 -2.21 -1.33; O 110: -2.59 -0.81 -0.47; O 148: 2.77 -0.29 0.34; In 14: -0.56 -1.54 2.37; In 30: 0.94 2.54 1.02; O 105: 0.92 0.45 -2.71; In 5: 1.87 -2.20 0.21; In 36: -0.09 2.22 -2.09; In 10: 2.61 0.30 -1.60; O 80: 1.30 1.12 2.60; O 158: -2.17 -0.24 2.29; O 165: 1.88 2.43 -0.95; O 131: 1.41 -2.06 2.41; O 93: -1.45 -1.14 -3.11; O 72: 0.34 -3.63 -0.37; O 151: -1.67 -3.07 1.48; O 79: -2.29 2.01 -2.33; In 8: -3.10 -0.10 -2.36; O 125: 2.84 -2.08 -1.79", "about_this_form": ["The film doesn't go back once this defect is undone, so its changes include a lasting rearrangement."], "atoms": [{"line": "O 1s of atom 88", "is": "a hydroxyl's O", "neighbours_(and_how_many_O_each_metal_has)": "In at 2.16 Å (6 O), In at 2.17 Å (6 O), In at 2.38 Å (5 O); H at 1.003 Å", "from_the_defect_Å": 1.0, "in_the_perfect_film": "In at 2.12 Å (6 O), In at 2.15 Å (5 O), In at 2.27 Å (6 O), In at 2.29 Å (6 O)", "moved_from_there_Å": 2.19, "initial-state_shift_in_r²SCAN_eV": 0.17, "of_which_the_change_from_the_perfect_film_eV": 0.78, "shift_with_the_hole_eV": {"r²SCAN": 0.69, "LAK": 0.81, "HSE06": 0.68}}, {"line": "In 3d of atom 10", "is": "the most changed metal within 4 Å", "neighbours": "O at 2.03, 2.03, 2.09, 2.34 and 2.40 Å; nearest metal Ga at 3.03 Å", "from_the_defect_Å": 3.08, "in_the_perfect_film": "O at 2.04, 2.08, 2.14, 2.15 and 2.20 Å; nearest metal Ga at 2.94 Å", "moved_from_there_Å": 0.37, "initial-state_shift_in_r²SCAN_eV": 0.22, "of_which_the_change_from_the_perfect_film_eV": 0.34, "shift_with_the_hole_eV": {"r²SCAN": 0.23, "LAK": 0.21, "HSE06": 0.25}}], "other_atoms_within_4_Å": {"columns": "the atom (and its neighbours), its distance from the defect in Å, its initial-state shift in r²SCAN, and the change in that from the perfect film, in eV", "rows": ["O 108 (In2Zn, was In2Zn2) 1.64 -0.52 -0.39", "Zn 48 (4 O) 2.42 -0.37 -0.30", "In 3 (6 O) 2.75 -0.18 0.21", "O 110 (In3Zn) 2.76 -0.45 -0.58", "O 148 (In2Zn) 2.81 -0.37 -0.15", "In 14 (5 O) 2.88 0.05 -0.16", "In 30 (5 O) 2.89 -0.25 -0.14", "O 105 (In3) 2.90 -0.11 0.41", "In 5 (6 O) 2.90 -0.31 -0.08", "In 36 (6 O) 3.05 -0.02 -0.06", "O 80 (In2Zn) 3.12 -0.66 -0.10", "O 158 (In2Zn2) 3.16 0.02 -0.20", "O 165 (In3Ga) 3.21 -0.07 -0.09", "O 131 (In3Zn) 3.47 0.18 0.09", "O 93 (In3Zn) 3.62 0.02 -0.09", "O 72 (In2Ga, was In3Ga) 3.66 -0.86 -0.63", "O 151 (In2Ga) 3.79 -0.55 -0.22", "O 79 (In3Zn) 3.83 0.30 -0.11", "In 8 (5 O) 3.90 -0.01 -0.26", "O 125 (In4, was In3Zn) 3.95 0.09 0.39"]}, "initial-state_shifts_in_r²SCAN_of_the_cell's_95_O_other_than_a_hydroxyl's": {"mean_change_from_the_perfect_film_of_the_13_within_4_Å_eV": -0.13, "greatest_eV": {"here": 0.83, "at_the_same_sites_in_the_perfect_film": 0.92}, "number_over_+0.8_eV": {"here": 1, "at_the_same_sites_in_the_perfect_film": 1}}, "rough_addition_to_the_shifts_beside_the_defect_if_it_were_alone,_with_no_background_or_free_carriers,_as_a_point_charge_in_the_film's_calculated_static_permittivity_eV": 0.18, "mean_seconds_for_one_hole_on_16_vCPUs,_with_the_last_two_starting_from_r²SCAN's_orbitals": {"the start in PBEsol": 236, "r²SCAN": 436, "LAK": 483, "HSE06": 2340}, "run_times": ["r²SCAN ground state, with core levels and field gradients, in VASP, 2 runs (168 to 169 atoms): 608 to 646 s each on 16 vCPUs (AMD EPYC, Intel Xeon).", "single points with a core hole in r²SCAN, then LAK, then HSE06, in VASP, 2 runs (169 atoms): 2,742 to 4,252 s each on 16 vCPUs (AMD EPYC, Intel Xeon).", "LAK ground state, with core levels and field gradients, in VASP (169 atoms): 811 s on 16 vCPUs (Intel Xeon).", "HSE06 ground state, with core levels and field gradients, in VASP (169 atoms): 2,985 s on 16 vCPUs (AMD EPYC)."]}